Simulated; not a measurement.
{"material": "amorphous Al₆₀La₂₅Hf₁₅ oxide", "family": "amorphous high-κ oxides", "design": {"base": "Al", "second": "La", "second_percent": 25, "third": "Hf", "third_percent": 15, "fourth": null, "fourth_percent": 0, "nitrogen": 0}, "nominal_atomic_percent": {"Al": 23.3, "Hf": 5.83, "La": 9.71, "O": 61.17}, "method": "One cell of this glass, which learned potentials quenched from the melt and DFT then relaxed. One cell's values scatter about the glass's. Springs kept the hot anions from pairing. So fast a quench leaves more disorder than a real glass has, and the composition may really crystallise or unmix. VASP then calculated the cells in r²SCAN+rVV10 at one k-point, without spin. A cell counts as relaxed if no force is over 0.15 eV/Å. A learned potential proposes how the ions follow a strain or a field, and directions in which it slides are pinned. That can leave one cell's modulus a fifth too high. The moduli are Voigt's averages, an upper bound. Neighbours are counted within 1.32 times the cation's usual distance to its three nearest anions, and their means are over the cations. The mean bond length averages each kind of bond's median. The formation energy is from the elements' crystals and molecules, whose runs had their own cutoff and k-meshes, with no correction. The electrons' responses are plain r²SCAN's. The spectrum is of independent electrons on a finer mesh, with the empty bands raised by HSE06's shift. Tauc's line is fitted where α is 30,000 to 200,000 per cm, and no gap is given where it ends well below the cells' lowest transitions. The index is at 633 nm, from ε∞ in a finite field, with that spectrum's dispersion.", "check_against_measurements": {"summary": "Against measurements on dense films and bulk glasses of oxides and oxynitrides, this method's mean error, and its root-mean-square error in a change, were: density 1% low and 5% (45 cases); Young's modulus 18% low and 21% (29 cases); index 1% high and 3% (34 cases); dielectric constant κ 3% low and 37% (76 cases); Tauc gap 13% low and 23% (31 cases, and 1 with no value). Over amorphous materials of all sorts, they were 1% high and 2% for 50 bond lengths, and 1% high and 13% for 53 coordination numbers. No formation energy or thermal conductivity was compared.", "properties": {"density": {"bar": "met", "least_change_taken_as_resolved": "12%"}, "Young's modulus": {"bar": "missed, with an error in a change of 21% (23% among films), against a bar of 11% and 64% for predicting no change", "least_change_taken_as_resolved": "26%"}, "refractive index": {"bar": "missed, with an error in a change of 4.1% among films, against a bar of 3.5% and 19% for predicting no change", "least_change_taken_as_resolved": "7%"}, "dielectric constant κ": {"bar": "missed, with an error in a change of 37% (45% among films), against a bar of 15% and 90% for predicting no change", "least_change_taken_as_resolved": "57%"}, "Tauc gap": {"bar": "missed, with an error in a change of 23%, against a bar of 9% and 39% for predicting no change", "least_change_taken_as_resolved": "26%"}, "mean bond length": {"bar": "missed, with an error in a change of 2.7% among films, against a bar of 2% and 22% for predicting no change", "least_change_taken_as_resolved": "4%"}, "mean coordination number": {"bar": "missed, with an error in a change of 13% (15% among films), against a bar of 10% and 69% for predicting no change", "least_change_taken_as_resolved": "17%"}}}, "atoms_in_the_cell": {"Al": 24, "Hf": 6, "La": 10, "O": 63}, "density_g_per_cm3": 5.19, "youngs_modulus_gpa": 131.35, "mean_coordination": 5.425, "mean_bond_length_angstrom": 2.079, "formation_energy_ev_per_atom": -3.477, "static_dielectric_constant": 14.784, "refractive_index": 1.849, "tauc_gap_ev": 5.945, "bulk_modulus_gpa": 98.115, "shear_modulus_gpa": 51.434, "electronic_dielectric_constant": 3.348, "hse06_gap_between_levels_at_gamma_ev": 5.436, "failures": [], "structure_from_the_learned_potential": {"cubic_cell_side_angstrom": 10.931, "positions_angstrom": {"Al": [[5.254, 2.586, 1.781], [3.899, 5.622, 7.206], [5.717, 9.574, 6.958], [4.091, 8.48, 9.68], [2.863, 3.641, 2.486], [9.228, 0.214, 3.771], [8.004, 8.542, 2.667], [5.61, 8.37, 3.797], [7.542, 2.672, 4.379], [4.993, 3.111, 5.769], [10.805, 8.728, 5.693], [5.822, 5.11, 3.53], [3.729, 9.062, 1.463], [3.319, 3.869, 10.125], [0.559, 3.979, 0.39], [6.499, 6.83, 8.342], [2.375, 6.336, 1.203], [8.986, 1.289, 9.897], [7.87, 7.628, 5.835], [10.339, 6.719, 0.982], [10.8, 2.546, 3.15], [4.139, 1.3, 7.924], [6.937, 4.686, 6.597], [0.525, 2.661, 8.956]], "Hf": [[8.193, 3.578, 1.494], [2.059, 3.322, 5.672], [9.092, 5.456, 9.439], [7.356, 1.469, 6.903], [6.26, 3.467, 9.496], [2.489, 9.44, 7.493]], "La": [[9.951, 4.911, 5.498], [6.748, 0.034, 0.954], [2.752, 6.8, 4.534], [9.151, 9.006, 8.691], [6.105, 6.454, 0.572], [10.693, 0.82, 6.521], [3.995, 0.338, 4.321], [2.951, 0.828, 0.05], [1.28, 6.328, 8.664], [0.404, 9.368, 2.568]], "O": [[7.44, 8.21, 4.271], [7.105, 5.222, 2.336], [3.561, 2.955, 0.94], [2.351, 8.366, 9.345], [3.813, 4.525, 5.77], [0.275, 2.656, 4.871], [7.363, 5.056, 8.332], [3.05, 4.766, 8.491], [2.256, 10.055, 1.465], [5.887, 3.238, 7.342], [0.741, 7.927, 4.426], [7.828, 7.198, 9.547], [10.116, 5.619, 7.736], [7.886, 5.925, 5.754], [2.856, 7.082, 6.915], [4.741, 0.859, 1.997], [4.93, 4.684, 10.398], [6.024, 1.728, 5.177], [6.952, 2.382, 2.698], [10.595, 3.996, 9.712], [6.363, 2.435, 0.357], [6.295, 4.132, 4.906], [3.652, 2.01, 6.376], [1.014, 2.738, 7.314], [0.972, 7.322, 1.488], [9.464, 7.925, 6.363], [10.238, 10.094, 4.762], [8.218, 3.287, 6.183], [5.136, 6.669, 3.871], [4.432, 9.115, 8.009], [2.8, 2.553, 3.918], [4.722, 3.953, 2.796], [9.194, 3.418, 3.361], [1.741, 2.755, 10.193], [7.664, 4.591, 10.7], [10.501, 1.201, 8.991], [5.227, 7.199, 9.481], [4.014, 9.009, 3.183], [4.55, 9.736, 10.911], [0.42, 9.343, 7.306], [2.416, 10.209, 5.666], [1.015, 3.222, 1.963], [4.361, 2.325, 9.352], [1.291, 5.148, 5.514], [3.714, 7.401, 0.835], [1.951, 5.15, 10.903], [9.329, 7.797, 1.892], [10.05, 4.983, 1.058], [5.407, 9.477, 5.253], [8.374, 10.585, 10.235], [6.983, 8.32, 7.268], [2.782, 0.272, 8.451], [9.15, 2.14, 0.497], [7.767, 2.104, 8.861], [8.614, 10.903, 7.299], [8.478, 1.2, 4.95], [5.576, 5.999, 7.044], [2.552, 5.387, 2.65], [10.56, 0.856, 2.831], [6.37, 8.547, 2.005], [5.677, 0.373, 7.498], [8.357, 10.25, 2.584], [10.329, 6.986, 10.149]]}}, "structure_relaxed_by_dft": {"cubic_cell_side_angstrom": 10.961, "positions_angstrom": {"Al": [[5.277, 2.588, 1.782], [3.907, 5.641, 7.223], [5.726, 9.599, 6.972], [4.108, 8.513, 9.699], [2.879, 3.639, 2.488], [9.257, 0.215, 3.792], [8.024, 8.55, 2.675], [5.62, 8.385, 3.804], [7.555, 2.678, 4.387], [5.005, 3.123, 5.782], [10.832, 8.755, 5.717], [5.833, 5.118, 3.542], [3.737, 9.087, 1.47], [3.332, 3.88, 10.141], [0.57, 3.99, 0.384], [6.514, 6.844, 8.364], [2.383, 6.349, 1.21], [8.998, 1.299, 9.904], [7.88, 7.648, 5.847], [10.377, 6.741, 0.984], [10.836, 2.551, 3.156], [4.142, 1.297, 7.945], [6.951, 4.7, 6.616], [0.531, 2.67, 8.982]], "Hf": [[8.22, 3.588, 1.492], [2.072, 3.323, 5.694], [9.114, 5.478, 9.475], [7.365, 1.48, 6.917], [6.277, 3.478, 9.512], [2.494, 9.458, 7.52]], "La": [[9.977, 4.913, 5.546], [6.798, 0.041, 0.969], [2.751, 6.794, 4.54], [9.156, 9.037, 8.699], [6.104, 6.455, 0.566], [10.736, 0.83, 6.538], [4.005, 0.335, 4.326], [2.974, 0.832, 0.04], [1.276, 6.34, 8.681], [0.398, 9.405, 2.578]], "O": [[7.446, 8.216, 4.276], [7.112, 5.22, 2.334], [3.578, 2.961, 0.934], [2.363, 8.387, 9.372], [3.824, 4.537, 5.783], [0.289, 2.654, 4.882], [7.385, 5.072, 8.357], [3.053, 4.779, 8.505], [2.263, 10.094, 1.485], [5.906, 3.259, 7.355], [0.773, 7.978, 4.457], [7.849, 7.215, 9.565], [10.14, 5.643, 7.771], [7.906, 5.941, 5.782], [2.871, 7.114, 6.929], [4.766, 0.86, 2.011], [4.94, 4.696, 10.42], [6.035, 1.74, 5.186], [6.981, 2.388, 2.697], [10.636, 4.014, 9.73], [6.37, 2.44, 0.352], [6.317, 4.142, 4.917], [3.665, 2.027, 6.402], [1.013, 2.748, 7.335], [0.978, 7.333, 1.511], [9.477, 7.956, 6.366], [10.272, 10.127, 4.786], [8.234, 3.295, 6.204], [5.144, 6.678, 3.889], [4.447, 9.14, 8.027], [2.817, 2.565, 3.928], [4.743, 3.957, 2.793], [9.231, 3.42, 3.355], [1.747, 2.766, 10.222], [7.681, 4.597, 10.725], [10.52, 1.218, 9.007], [5.243, 7.229, 9.508], [4.03, 9.035, 3.192], [4.554, 9.761, 10.946], [0.422, 9.341, 7.338], [2.406, 10.312, 5.726], [1.017, 3.238, 1.966], [4.373, 2.347, 9.358], [1.296, 5.154, 5.563], [3.724, 7.417, 0.859], [1.964, 5.163, 10.932], [9.354, 7.796, 1.907], [10.08, 4.999, 1.031], [5.42, 9.497, 5.264], [8.386, 10.624, 10.249], [6.988, 8.335, 7.28], [2.805, 0.26, 8.502], [9.154, 2.137, 0.485], [7.775, 2.118, 8.879], [8.63, 10.946, 7.318], [8.496, 1.209, 4.958], [5.589, 6.004, 7.071], [2.565, 5.386, 2.652], [10.594, 0.855, 2.848], [6.386, 8.568, 2.011], [5.68, 0.374, 7.511], [8.398, 10.259, 2.607], [10.358, 7.006, 10.178]]}}, "run_times": ["melt and quench on the learned potential PET-MAD-S 1.6 (with VASP's single points, to correct its pressure), 6 runs (103 atoms): 7,351 to 11,775 s each on 4 vCPUs (AMD EPYC).", "r²SCAN+rVV10 relaxation in VASP, 6 runs (103 atoms): 482 to 3,006 s each on 16 vCPUs (AMD EPYC).", "r²SCAN response to a field in VASP, 4 runs (103 atoms): 1,612 to 2,923 s each on 16 vCPUs (AMD EPYC).", "r²SCAN+rVV10 force constants in VASP, 4 runs (103 atoms): 863 to 1,323 s each on 16 vCPUs (AMD EPYC, Intel Xeon).", "r²SCAN+rVV10 elastic constants in VASP, 6 runs (103 atoms): 972 to 3,321 s each on 16 vCPUs (AMD EPYC, Intel Xeon).", "HSE06 levels in VASP, 4 runs (103 atoms): 171 to 301 s each on 16 vCPUs (AMD EPYC, Intel Xeon).", "r²SCAN optical spectrum in VASP, 4 runs (103 atoms): 821 to 1,273 s each on 16 vCPUs (AMD EPYC, Intel Xeon)."]}